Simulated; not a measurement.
{"material": "amorphous Si₈₂Sc₁₈ oxide", "family": "silicate, aluminate and oxynitride glasses", "design": {"Al": 0, "Mg": 0, "Sr": 0, "La": 0, "Y": 0, "Sc": 18, "Ta": 0, "Ti": 0, "nitrogen": 0}, "nominal_atomic_percent": {"Si": 28.18, "Sc": 6.19, "O": 65.64}, "method": "A learned potential (a NEP fitted to r²SCAN) cooled 16 melts of about 400 atoms from 4056 K at 7 K/ps in LAMMPS. Anions were kept from pairing in the melts, and any percentage of N in the name is of the anions. The densities and neighbours are the potential's, at 300 K, over the 16 that stayed amorphous. The mean coordination counts the anions around a cation, which lie within 2.75 Å of Sc and 2.1 Å of Si. The neighbours are counted in the same way. The rest are means over small cells, which the potential quenched faster. r²SCAN in the DFT code relaxed the atoms without spin, in a cell whose volume the potential had set, and HSE06 was run on the result. A gap lies between a cell's highest filled and lowest empty levels at Γ, so tail and defect states count. The formation energy is from the elements' crystals and O₂ and N₂ molecules, with no correction. The quench is many orders of magnitude faster than any real melt's, and the glass has no hydrogen or pores, so a deposited film may be denser or lighter. This composition may crystallise or unmix when it is really melted.", "check_against_measurements": {"summary": "This method's density was compared with 56 measurements on bulk silicate, aluminate and oxynitride glasses, of which 23 were new after the potential's last refit. It was 4% low on average and 11% low at worst, in the only glass with Ta, and a change between two glasses was off by 3.7% (root mean square). Only one glass had Ti, and every one with nitrogen also had Mg, Sr, Sc, Y or La. The number density is the same quantity over the known mean mass, so it has the same errors. No deposited film was compared, and nor was any gap, formation energy or coordination number.", "properties": {"density": {"bar": "met", "least_change_taken_as_resolved": "8%"}, "number density": {"bar": "met", "least_change_taken_as_resolved": "8%"}}}, "density_g_per_cm3": {"mean": 2.371, "standard_error": 0.009}, "atoms_per_nm3": {"mean": 67.36, "standard_error": 0.262}, "mean_coordination": {"mean": 4.215, "standard_error": 0.01}, "formation_energy_ev_per_atom": {"mean": -3.022, "standard_error": 0.011}, "r2scan_gap_ev": {"mean": 4.409, "standard_error": 0.182}, "hse06_gap_ev": {"mean": 5.779, "standard_error": 0.19}, "each_glass_density_g_per_cm3": [2.398, 2.375, 2.382, 2.369, 2.431, 2.353, 2.325, 2.457, 2.34, 2.376, 2.352, 2.334, 2.355, 2.364, 2.318, 2.407], "neighbours": {"Sc": {"O": {"number": 5.184, "distance_angstrom": 2.135}}, "Si": {"O": {"number": 4.002, "distance_angstrom": 1.627}}}, "small_cells": {"asked": 6, "relaxed": 6, "with_hse06": 6, "whose_relaxation_ended_early": 0, "with_crystalline_order": 0}, "run_times": ["a learned potential's quench at 7 K/ps in LAMMPS, 4 melts to a run, 4 runs (399 to 401 atoms): 3,540 to 5,310 s each on 4 vCPUs (AMD EPYC).", "a learned potential's quench of 6 small cells in LAMMPS (79 atoms): 218 s on 4 vCPUs (AMD EPYC).", "r²SCAN relaxation, 6 runs (79 to 81 atoms): 28 to 100 s each on 16 vCPUs (AMD EPYC, Intel Xeon).", "r²SCAN single point, 6 runs (79 to 81 atoms): 6 to 14 s each on 16 vCPUs (AMD EPYC, Intel Xeon).", "HSE06 single point, 6 runs (79 to 81 atoms): 18 to 25 s each on 16 vCPUs (AMD EPYC)."]}